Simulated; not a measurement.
{"formula": "BiB3O6", "space_group": "Pca2_1", "property": "electronic permittivity and Born charges", "method": {"name": "HSE06 perturbation theory, with the ions held, on the structure from r²SCAN", "program": "dft", "known_error": "In our tests of HSE06 on 19 crystals without moments, the electronic permittivity was typically 2% from the measured one, and at worst 35% too low."}, "notes": ["The indices and the reflectance, at normal incidence, hold well below the gap and above the vibrations, and the polarisability is by Clausius and Mossotti's relation. A single permittivity is a mean over directions, and the single index and the reflectance follow from the mean electronic permittivity. The principal indices are listed lowest first, and the birefringence is their spread.", "Tensors have x along a and y in the plane of a and b, and a Born tensor is that of the atom at its site's listed position, with a row for each direction of the field. An element's sites are numbered in the structure's order.", "The structure's stability wasn't tested in HSE06.", "The values leave out spin–orbit coupling.", "The remaining notes are on the crystal's structure and ground state.", "With spin–orbit coupling a gap in r²SCAN is usually too narrow, so it needn't be nearer the real one than the gap without."], "values": {"electronic_permittivity": 4.01, "refractive_index": 2.0, "principal_refractive_indices": [1.978, 1.994, 2.034], "birefringence": 0.055, "reflectance_below_the_gap": 0.111, "electronic_polarisability_Å3_per_formula_unit": 10.6, "electronic_permittivity_tensor": [[3.91, 0, 0], [0, 3.98, 0], [0, 0, 4.14]], "born_charges_e": [{"site": "Bi", "mean": 4.69, "tensor": [[4.28, 0.39, 0.33], [0.15, 4.54, -0.18], [0.46, -0.2, 5.25]]}, {"site": "B1", "mean": 2.72, "tensor": [[3.35, 0.2, -0.07], [0.24, 2.29, -0.04], [-0.11, -0.06, 2.52]]}, {"site": "B2", "mean": 2.71, "tensor": [[2.7, -0.15, -0.06], [0.1, 2.78, -0.21], [0.13, -0.09, 2.64]]}, {"site": "B3", "mean": 2.41, "tensor": [[1.98, -0.14, 0.1], [-0.03, 2.84, -0.01], [-0.35, -0.13, 2.39]]}, {"site": "O1", "mean": -1.92, "tensor": [[-1.78, 0.46, 0.4], [0.39, -1.85, 0.17], [0.3, 0.12, -2.12]]}, {"site": "O2", "mean": -2.12, "tensor": [[-2.44, -0.43, -0.35], [-0.47, -2.43, 0.3], [-0.36, 0.23, -1.49]]}, {"site": "O3", "mean": -2.04, "tensor": [[-2.31, -0.01, -0.29], [0, -1.57, 0.46], [-0.13, 0.46, -2.24]]}, {"site": "O4", "mean": -2.03, "tensor": [[-2.28, -0.02, -0.14], [0.07, -2.04, -0.59], [0.03, -0.66, -1.77]]}, {"site": "O5", "mean": -2.39, "tensor": [[-1.91, 0.07, 0.15], [0.02, -2.37, 0.15], [0.33, 0.18, -2.89]]}, {"site": "O6", "mean": -2.03, "tensor": [[-1.59, 0.39, 0.11], [0.44, -2.21, 0.35], [0.14, 0.45, -2.3]]}]}, "measured": ["Measured on BiB3O6 (monoclinic, C2): electronic permittivity 3.3 (single crystal, along c, 300 K, polarized IR reflectivity).", "Measured on BiB3O6 (C2): refractive index 1.7854 (single crystal, middle principal value).", "Measured on Bi(BO2)3 (C2): refractive index 1.9518 (at 589 nm, greatest principal value).", "Measured on BiB3O6 (C2): refractive index 1.917 (single crystal, at 1064 nm, greatest principal value, 298 K)."], "structure": {"cell": {"a": 18.464, "b": 4.461, "c": 4.288}, "sites": [["Bi", "4a", 0.1622, 0.1548, 0], ["B", "4a", 0.0016, 0.8245, 0.0808], ["B", "4a", 0.0723, 0.6717, 0.5529], ["B", "4a", 0.2128, 0.634, 0.5298], ["O", "4a", 0.0181, 0.8722, 0.7263], ["O", "4a", 0.0602, 0.3617, 0.628], ["O", "4a", 0.0679, 0.7365, 0.2231], ["O", "4a", 0.1458, 0.7572, 0.6621], ["O", "4a", 0.2116, 0.3093, 0.5374], ["O", "4a", 0.2244, 0.7466, 0.2114]], "relaxed_in": "r²SCAN", "starting_structure": "a calculated one from the Materials Project"}, "ground_state": {"method": "r²SCAN", "program": "dft", "energy_above_hull_meV_per_atom": 0, "magnetic_order": "none"}, "notes_on_the_results": {"notes": ["The remaining notes are on the crystal's structure and ground state.", "Without spin–orbit coupling, a wide gap in r²SCAN of an oxide of Bi is typically within about 10% of the measured edge of absorption."]}, "run_times": {"this_property": ["HSE06 single point (40 atoms, 12 k-points): 32 s on 16 vCPUs (AMD EPYC).", "HSE06 DFPT permittivity and Born charges with their ground state (40 atoms, 12 k-points, further k-points of its own for the field's response): 2.8 min on 16 vCPUs (AMD EPYC).", "Together these used 53 vCPU-minutes."]}}